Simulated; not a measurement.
{"formula": "Zr3FeAu", "space_group": "Fmmm", "property": "a calculation that gave no result", "of": {"calculation": "a Mössbauer calculation", "settings": {"element": "Au"}}, "method": {"name": "a Mössbauer calculation, for the crystal as relaxed in r²SCAN", "program": "dft"}, "notes": ["The remaining notes are on the crystal's structure and ground state.", "r²SCAN puts the magnetic metals Cr, Fe and Co too low in energy beside many of their compounds, so one that has been made can seem unstable, most of all where that element is among its competing phases."], "caution": "The crystal's structure or ground state is in some doubt; see the notes after the results.", "structure": {"cell": {"a": 5.778, "b": 9.156, "c": 14.964}, "sites": [["Zr", "8i", 0, 0, 0.1947], ["Zr", "16m", 0, 0.1744, 0.3807], ["Fe", "8f", 0.25, 0.25, 0.25], ["Au", "8g", 0.2247, 0, 0]], "relaxed_in": "r²SCAN", "starting_structure": "a calculated one from the Alexandria database"}, "ground_state": {"method": "r²SCAN", "program": "dft", "energy_above_hull_meV_per_atom": 162, "magnetic_order": "antiferromagnetic", "kind_of_order_is_decided_in_this_method": false}, "notes_on_the_results": {"notes": ["The electrons settled in another state when they were calculated again.", "The remaining notes are on the crystal's structure and ground state.", "The magnetic order is undecided, since the lowest states are too close to rank with confidence. DFT often gives a metal weak moments that the real one lacks, so this one's may not be real."]}, "run_times": {"this_calculation": ["r²SCAN single point with electric field gradients (20 atoms, 576 k-points, spin-polarised, 800 eV cutoff): 6.3 min on 16 vCPUs (AMD EPYC)."]}}